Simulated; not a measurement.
{"material": "amorphous Y₀.₆Ga₀.₄O₀.₉₁N₀.₃₉ on 4H-SiC", "family": "amorphous insulators on GaN and silicon carbide", "design": {"channel": "4H-SiC", "host": "Y", "guest": "Ga", "share": 0.4, "nitrogen": 0.3}, "what": "one periodic stack of amorphous Y₀.₆Ga₀.₄O₀.₉₁N₀.₃₉ and 4H-SiC(0001), with two interfaces", "formula": "Ga18Y27C120H24N21O48Si120", "method": "Quenched from the melt with the learned potential PET-MAD, and partly relaxed in r²SCAN with the channel's inner planes held. The barriers use this stack's line-up, HSE06 edges for the channel, and dielectric-dependent PBE0 edges for the vibrating glass. The channel is two mirrored halves, whose backs are capped with hydrogen and face each other across a gap.", "check_against_measurements": {"summary": "Barriers for holes were compared with 18 photoemission values from three groups, mostly of simple oxides on GaN. A change of insulator within one group's values was 0.63 eV off, against 1.03 eV for predicting no change, but among the metal oxides alone it was hardly better than predicting no change. Barriers for electrons failed the same check (1.6 eV off, no better than no change), and oxynitrides, the interface's own dipole and the other properties are unchecked.", "properties": {"barrier for holes": {"bar": "missed, with an error in a change of 0.63 eV, where 0.5 was allowed and predicting no change gives 1.03", "least_change_taken_as_resolved": "0.65 eV"}}, "failed": {"barrier for electrons": "an error in a change of 1.63 eV, against a bar of 0.50 and 1.60 for predicting no change"}}, "known_limit": "Against 12 measured cases on GaN and SiC, ten of this method's conduction edges were within about 0.8 eV, as often high as low. MgO's was about 3 eV too low, and that of an oxide of Al and Ti 1.5 eV too high. So a change in the barrier for electrons between insulators was no better than predicting none.", "caveats": ["By our own rule, a cell is partly crystallised if its cations' strongest Bragg peak is over half a perfect crystal's. Glassy ones have 0.15 to 0.4 of it, and some lie between.", "The hybrid's gaps of these glasses can miss those of real films by about 2 eV either way. Silica's is 9.9 eV against a measured 8.9 (Afanas'ev and Stesmans, 2000), and MgO's barriers on GaN are 2.3 eV for holes and 0.1 for electrons, against a measured 1.2 and 2.8 (Supardan and colleagues, 2019)."], "quench_ps": 13.8, "partly_crystallised": false, "strongest_bragg_peak_of_the_cations": 0.219, "barriers_ev": {"electrons": -0.187, "holes": 0.857}, "r2scan_gap_at_one_k_point_ev": 1.795, "largest_force_left_ev_angstrom": 0.153, "structure_from_learned_potential": {"lattice_angstrom": [[9.228, 5.328, 0.0], [-9.228, 5.328, 0.0], [0.0, 0.0, 45.893]], "sites_fractional": [["Si", 0.9971, 0.5038, 0.5958], ["Si", 0.1724, 0.8392, 0.5982], ["Si", 0.0014, 0.0088, 0.5973], ["Si", 0.1666, 0.3411, 0.5975], ["Si", 0.3336, 0.67, 0.5958], ["Si", 0.3361, 0.1721, 0.5978], ["Si", 0.5027, 0.5061, 0.5954], ["Si", 0.6661, 0.8366, 0.5972], ["Si", 0.5026, 0.0019, 0.596], ["Si", 0.6671, 0.3363, 0.5971], ["Si", 0.8363, 0.6767, 0.5985], ["Si", 0.8334, 0.1701, 0.5971], ["C", 0.1658, 0.6701, 0.5834], ["C", 0.3361, 0.0052, 0.584], ["C", 0.1694, 0.1741, 0.5841], ["C", 0.3339, 0.5035, 0.5828], ["C", 0.5003, 0.835, 0.5826], ["C", 0.5014, 0.337, 0.5834], ["C", 0.6693, 0.6726, 0.5835], ["C", 0.8329, 0.0035, 0.5835], ["C", 0.6681, 0.1705, 0.5833], ["C", 0.8323, 0.5057, 0.5837], ["C", 0.0047, 0.841, 0.5845], ["C", 0.9993, 0.3369, 0.5837], ["Si", 0.1662, 0.6674, 0.5421], ["Si", 0.3335, 0.0009, 0.5425], ["Si", 0.1673, 0.168, 0.5426], ["Si", 0.3332, 0.5002, 0.5419], ["Si", 0.5002, 0.8334, 0.5419], ["Si", 0.5001, 0.3336, 0.5422], ["Si", 0.6674, 0.6679, 0.5422], ["Si", 0.8331, 0.0004, 0.5423], ["Si", 0.667, 0.1673, 0.5422], ["Si", 0.8329, 0.5012, 0.5423], ["Si", 0.0009, 0.8345, 0.5429], ["Si", 0.9998, 0.3336, 0.5422], ["C", 0.1667, 0.5, 0.5287], ["C", 0.3333, 0.8333, 0.5287], ["C", 0.1667, 1.0, 0.5287], ["C", 0.3333, 0.3333, 0.5287], ["C", 0.5, 0.6667, 0.5287], ["C", 0.5, 0.1667, 0.5287], ["C", 0.6667, 0.5, 0.5287], ["C", 0.8333, 0.8333, 0.5287], ["C", 0.6667, 1.0, 0.5287], ["C", 0.8333, 0.3333, 0.5287], ["C", 0.0, 0.6667, 0.5287], ["C", 0.0, 0.1667, 0.5287], ["Si", 0.1667, 0.5, 0.4874], ["Si", 0.3333, 0.8333, 0.4874], ["Si", 0.1667, 1.0, 0.4874], ["Si", 0.3333, 0.3333, 0.4874], ["Si", 0.5, 0.6667, 0.4874], ["Si", 0.5, 0.1667, 0.4874], ["Si", 0.6667, 0.5, 0.4874], ["Si", 0.8333, 0.8333, 0.4874], ["Si", 0.6667, 1.0, 0.4874], ["Si", 0.8333, 0.3333, 0.4874], ["Si", 0.0, 0.6667, 0.4874], ["Si", 0.0, 0.1667, 0.4874], ["C", 0.1667, 0.6667, 0.4737], ["C", 0.3333, 0.0, 0.4737], ["C", 0.1667, 0.1667, 0.4737], ["C", 0.3333, 0.5, 0.4737], ["C", 0.5, 0.8333, 0.4737], ["C", 0.5, 0.3333, 0.4737], ["C", 0.6667, 0.6667, 0.4737], ["C", 0.8333, 0.0, 0.4737], ["C", 0.6667, 0.1667, 0.4737], ["C", 0.8333, 0.5, 0.4737], ["C", 0.0, 0.8333, 0.4737], ["C", 0.0, 0.3333, 0.4737], ["Si", 0.1667, 0.6667, 0.4325], ["Si", 0.3333, 0.0, 0.4325], ["Si", 0.1667, 0.1667, 0.4325], ["Si", 0.3333, 0.5, 0.4325], ["Si", 0.5, 0.8333, 0.4325], ["Si", 0.5, 0.3333, 0.4325], ["Si", 0.6667, 0.6667, 0.4325], ["Si", 0.8333, 0.0, 0.4325], ["Si", 0.6667, 0.1667, 0.4325], ["Si", 0.8333, 0.5, 0.4325], ["Si", 0.0, 0.8333, 0.4325], ["Si", 0.0, 0.3333, 0.4325], ["C", 1.0, 0.5, 0.4189], ["C", 0.1667, 0.8333, 0.4189], ["C", 0.0, 0.0, 0.4189], ["C", 0.1667, 0.3333, 0.4189], ["C", 0.3333, 0.6667, 0.4189], ["C", 0.3333, 0.1667, 0.4189], ["C", 0.5, 0.5, 0.4189], ["C", 0.6667, 0.8333, 0.4189], ["C", 0.5, 1.0, 0.4189], ["C", 0.6667, 0.3333, 0.4189], ["C", 0.8333, 0.6667, 0.4189], ["C", 0.8333, 0.1667, 0.4189], ["Si", 1.0, 0.5, 0.3777], ["Si", 0.1667, 0.8333, 0.3777], ["Si", 0.0, 0.0, 0.3777], ["Si", 0.1667, 0.3333, 0.3777], ["Si", 0.3333, 0.6667, 0.3777], ["Si", 0.3333, 0.1667, 0.3777], ["Si", 0.5, 0.5, 0.3777], ["Si", 0.6667, 0.8333, 0.3777], ["Si", 0.5, 1.0, 0.3777], ["Si", 0.6667, 0.3333, 0.3777], ["Si", 0.8333, 0.6667, 0.3777], ["Si", 0.8333, 0.1667, 0.3777], ["C", 0.1667, 0.6667, 0.3639], ["C", 0.3333, 0.0, 0.3639], ["C", 0.1667, 0.1667, 0.3639], ["C", 0.3333, 0.5, 0.3639], ["C", 0.5, 0.8333, 0.3639], ["C", 0.5, 0.3333, 0.3639], ["C", 0.6667, 0.6667, 0.3639], ["C", 0.8333, 0.0, 0.3639], ["C", 0.6667, 0.1667, 0.3639], ["C", 0.8333, 0.5, 0.3639], ["C", 0.0, 0.8333, 0.3639], ["C", 0.0, 0.3333, 0.3639], ["H", 0.1667, 0.6667, 0.3406], ["H", 0.3333, 0.0, 0.3406], ["H", 0.1667, 0.1667, 0.3406], ["H", 0.3333, 0.5, 0.3406], ["H", 0.5, 0.8333, 0.3406], ["H", 0.5, 0.3333, 0.3406], ["H", 0.6667, 0.6667, 0.3406], ["H", 0.8333, 0.0, 0.3406], ["H", 0.6667, 0.1667, 0.3406], ["H", 0.8333, 0.5, 0.3406], ["H", 0.0, 0.8333, 0.3406], ["H", 0.0, 0.3333, 0.3406], ["Si", 0.0001, 0.5008, 0.9981], ["Si", 0.1707, 0.8329, 0.0018], ["Si", 0.0065, 0.9995, 0.9975], ["Si", 0.1667, 0.3355, 0.9983], ["Si", 0.3341, 0.6691, 0.9997], ["Si", 0.3346, 0.1653, 0.9993], ["Si", 0.4937, 0.4937, 0.9998], ["Si", 0.6691, 0.8344, 0.0008], ["Si", 0.4987, 0.998, 0.0003], ["Si", 0.6647, 0.3355, 0.9993], ["Si", 0.8332, 0.6663, 0.0001], ["Si", 0.8359, 0.1618, 0.9996], ["C", 0.166, 0.6646, 0.014], ["C", 0.3351, 0.0004, 0.0145], ["C", 0.1679, 0.168, 0.0125], ["C", 0.3311, 0.4999, 0.0135], ["C", 0.5027, 0.8343, 0.0137], ["C", 0.4989, 0.3313, 0.014], ["C", 0.6652, 0.6647, 0.0132], ["C", 0.8374, 0.9979, 0.0133], ["C", 0.6685, 0.167, 0.0123], ["C", 0.8332, 0.5004, 0.0129], ["C", 0.0009, 0.8324, 0.0131], ["C", 0.9991, 0.3329, 0.0127], ["Si", 0.1662, 0.6656, 0.0549], ["Si", 0.3338, 0.0005, 0.0552], ["Si", 0.1667, 0.1671, 0.0541], ["Si", 0.3324, 0.4995, 0.0545], ["Si", 0.5004, 0.8334, 0.0549], ["Si", 0.4996, 0.3328, 0.0548], ["Si", 0.6663, 0.6662, 0.0548], ["Si", 0.8346, 0.9999, 0.0547], ["Si", 0.6671, 0.167, 0.0543], ["Si", 0.8334, 0.5001, 0.0545], ["Si", 0.9999, 0.8335, 0.0547], ["Si", 0.0002, 0.3335, 0.0543], ["C", 0.1667, 0.5, 0.0685], ["C", 0.3333, 0.8333, 0.0685], ["C", 0.1667, 1.0, 0.0685], ["C", 0.3333, 0.3333, 0.0685], ["C", 0.5, 0.6667, 0.0685], ["C", 0.5, 0.1667, 0.0685], ["C", 0.6667, 0.5, 0.0685], ["C", 0.8333, 0.8333, 0.0685], ["C", 0.6667, 1.0, 0.0685], ["C", 0.8333, 0.3333, 0.0685], ["C", 0.0, 0.6667, 0.0685], ["C", 0.0, 0.1667, 0.0685], ["Si", 0.1667, 0.5, 0.1097], ["Si", 0.3333, 0.8333, 0.1097], ["Si", 0.1667, 1.0, 0.1097], ["Si", 0.3333, 0.3333, 0.1097], ["Si", 0.5, 0.6667, 0.1097], ["Si", 0.5, 0.1667, 0.1097], ["Si", 0.6667, 0.5, 0.1097], ["Si", 0.8333, 0.8333, 0.1097], ["Si", 0.6667, 1.0, 0.1097], ["Si", 0.8333, 0.3333, 0.1097], ["Si", 0.0, 0.6667, 0.1097], ["Si", 0.0, 0.1667, 0.1097], ["C", 0.1667, 0.6667, 0.1235], ["C", 0.3333, 0.0, 0.1235], ["C", 0.1667, 0.1667, 0.1235], ["C", 0.3333, 0.5, 0.1235], ["C", 0.5, 0.8333, 0.1235], ["C", 0.5, 0.3333, 0.1235], ["C", 0.6667, 0.6667, 0.1235], ["C", 0.8333, 0.0, 0.1235], ["C", 0.6667, 0.1667, 0.1235], ["C", 0.8333, 0.5, 0.1235], ["C", 0.0, 0.8333, 0.1235], ["C", 0.0, 0.3333, 0.1235], ["Si", 0.1667, 0.6667, 0.1646], ["Si", 0.3333, 0.0, 0.1646], ["Si", 0.1667, 0.1667, 0.1646], ["Si", 0.3333, 0.5, 0.1646], ["Si", 0.5, 0.8333, 0.1646], ["Si", 0.5, 0.3333, 0.1646], ["Si", 0.6667, 0.6667, 0.1646], ["Si", 0.8333, 0.0, 0.1646], ["Si", 0.6667, 0.1667, 0.1646], ["Si", 0.8333, 0.5, 0.1646], ["Si", 0.0, 0.8333, 0.1646], ["Si", 0.0, 0.3333, 0.1646], ["C", 1.0, 0.5, 0.1782], ["C", 0.1667, 0.8333, 0.1782], ["C", 0.0, 0.0, 0.1782], ["C", 0.1667, 0.3333, 0.1782], ["C", 0.3333, 0.6667, 0.1782], ["C", 0.3333, 0.1667, 0.1782], ["C", 0.5, 0.5, 0.1782], ["C", 0.6667, 0.8333, 0.1782], ["C", 0.5, 1.0, 0.1782], ["C", 0.6667, 0.3333, 0.1782], ["C", 0.8333, 0.6667, 0.1782], ["C", 0.8333, 0.1667, 0.1782], ["Si", 1.0, 0.5, 0.2195], ["Si", 0.1667, 0.8333, 0.2195], ["Si", 0.0, 0.0, 0.2195], ["Si", 0.1667, 0.3333, 0.2195], ["Si", 0.3333, 0.6667, 0.2195], ["Si", 0.3333, 0.1667, 0.2195], ["Si", 0.5, 0.5, 0.2195], ["Si", 0.6667, 0.8333, 0.2195], ["Si", 0.5, 1.0, 0.2195], ["Si", 0.6667, 0.3333, 0.2195], ["Si", 0.8333, 0.6667, 0.2195], ["Si", 0.8333, 0.1667, 0.2195], ["C", 0.1667, 0.6667, 0.2332], ["C", 0.3333, 0.0, 0.2332], ["C", 0.1667, 0.1667, 0.2332], ["C", 0.3333, 0.5, 0.2332], ["C", 0.5, 0.8333, 0.2332], ["C", 0.5, 0.3333, 0.2332], ["C", 0.6667, 0.6667, 0.2332], ["C", 0.8333, 0.0, 0.2332], ["C", 0.6667, 0.1667, 0.2332], ["C", 0.8333, 0.5, 0.2332], ["C", 0.0, 0.8333, 0.2332], ["C", 0.0, 0.3333, 0.2332], ["H", 0.1667, 0.6667, 0.2565], ["H", 0.3333, 0.0, 0.2565], ["H", 0.1667, 0.1667, 0.2565], ["H", 0.3333, 0.5, 0.2565], ["H", 0.5, 0.8333, 0.2565], ["H", 0.5, 0.3333, 0.2565], ["H", 0.6667, 0.6667, 0.2565], ["H", 0.8333, 0.0, 0.2565], ["H", 0.6667, 0.1667, 0.2565], ["H", 0.8333, 0.5, 0.2565], ["H", 0.0, 0.8333, 0.2565], ["H", 0.0, 0.3333, 0.2565], ["O", 0.3231, 0.6677, 0.6314], ["O", 0.2565, 0.5495, 0.8907], ["O", 0.6603, 0.8384, 0.6332], ["N", 0.171, 0.6295, 0.6854], ["O", 0.7901, 0.9731, 0.7521], ["Ga", 0.157, 0.5208, 0.6528], ["O", 0.6067, 0.0517, 0.769], ["Y", 0.2588, 0.22, 0.7204], ["O", 0.6557, 0.3373, 0.9634], ["O", 0.8649, 0.282, 0.9078], ["N", 0.7281, 0.4852, 0.6849], ["O", 0.3036, 0.3952, 0.8153], ["O", 0.7871, 0.9888, 0.6836], ["Y", 0.1376, 0.619, 0.8618], ["O", 0.344, 0.1873, 0.6339], ["O", 0.054, 0.3844, 0.85], ["Y", 0.8671, 0.6587, 0.813], ["Y", 0.3663, 0.8311, 0.6669], ["Y", 0.481, 0.3291, 0.9273], ["O", 0.8306, 0.1656, 0.6333], ["O", 0.4902, 0.7257, 0.6859], ["N", 0.5401, 0.7245, 0.7943], ["N", 0.0145, 0.9974, 0.9592], ["Y", 0.5779, 0.4467, 0.7564], ["O", 0.8877, 0.8198, 0.7807], ["Y", 0.9659, 0.9874, 0.8172], ["O", 0.3388, 0.7877, 0.8455], ["Y", 0.6708, 0.1778, 0.9395], ["Ga", 0.823, 0.4114, 0.8852], ["O", 0.3796, 0.848, 0.7216], ["Ga", 0.6935, 0.7718, 0.7685], ["O", 0.2058, 0.888, 0.9092], ["O", 0.6749, 0.3405, 0.633], ["N", 0.1659, 0.5707, 0.7552], ["O", 0.6185, 0.4795, 0.8044], ["N", 0.4906, 0.4911, 0.9628], ["Y", 0.3084, 0.5582, 0.7158], ["Ga", 0.8302, 0.5139, 0.6505], ["O", 0.0035, 0.0233, 0.6328], ["O", 0.4183, 0.3694, 0.6836], ["O", 0.7873, 0.0482, 0.8167], ["Y", 0.6323, 0.6504, 0.6675], ["N", 0.0841, 0.8875, 0.8396], ["Ga", 0.6538, 0.6556, 0.95], ["Y", 0.5652, 0.333, 0.8466], ["N", 0.249, 0.2323, 0.9047], ["N", 0.9336, 0.3049, 0.7832], ["O", 0.4771, 0.1121, 0.915], ["Y", 0.619, 0.9127, 0.7175], ["Y", 0.531, 0.9202, 0.815], ["O", 0.5754, 0.6361, 0.9139], ["O", 0.5747, 0.0526, 0.6842], ["Y", 0.9996, 0.1765, 0.6694], ["Y", 0.8463, 0.1462, 0.8662], ["Y", 0.0357, 0.8767, 0.6603], ["O", 0.4856, 0.2435, 0.7291], ["O", 0.4897, 0.9967, 0.9643], ["Y", 0.3374, 0.5432, 0.9338], ["Y", 0.5558, 0.2611, 0.6795], ["O", 0.1902, 0.8476, 0.6341], ["O", 0.1508, 0.3418, 0.7005], ["Ga", 0.492, 0.5577, 0.8161], ["N", 0.3123, 0.8847, 0.7898], ["N", 0.8396, 0.1489, 0.9614], ["N", 0.1677, 0.3555, 0.636], ["N", 0.4368, 0.0976, 0.8405], ["O", 0.36, 0.4234, 0.7471], ["O", 0.967, 0.7681, 0.703], ["O", 0.6189, 0.9526, 0.8677], ["O", 0.967, 0.5969, 0.8922], ["Ga", 0.9562, 0.4674, 0.7632], ["O", 0.7982, 0.7848, 0.8408], ["Ga", 0.929, 0.3831, 0.8209], ["Y", 0.9731, 0.9359, 0.7362], ["O", 0.1821, 0.8357, 0.9661], ["Ga", 0.7947, 0.1142, 0.7782], ["Ga", 0.1758, 0.1759, 0.9447], ["O", 0.4981, 0.5068, 0.6313], ["Y", 0.6499, 0.7592, 0.8744], ["N", 0.8366, 0.5345, 0.7526], ["Ga", 0.8045, 0.6047, 0.7176], ["Ga", 0.2009, 0.6886, 0.7895], ["Y", 0.0149, 0.6889, 0.9363], ["Ga", 0.9891, 0.3344, 0.947], ["O", 0.4998, 0.5264, 0.8559], ["N", 0.1632, 0.3389, 0.9595], ["N", 0.7749, 0.33, 0.8468], ["Y", 0.2421, 0.3665, 0.8648], ["O", 0.0838, 0.0576, 0.6915], ["Y", 0.4097, 0.0265, 0.7508], ["N", 0.8386, 0.6843, 0.636], ["O", 0.988, 0.4993, 0.6326], ["O", 0.1032, 0.1434, 0.7613], ["Y", 0.0858, 0.9986, 0.8856], ["Ga", 0.8508, 0.9902, 0.9435], ["Y", 0.1762, 0.3595, 0.7775], ["O", 0.6834, 0.8361, 0.9636], ["O", 0.646, 0.3902, 0.8938], ["Ga", 0.2641, 0.9531, 0.8239], ["O", 0.3394, 0.6843, 0.9647], ["N", 0.3315, 0.1576, 0.9618], ["Y", 0.4199, 0.9636, 0.8787], ["N", 0.9959, 0.5008, 0.9605], ["O", 0.8525, 0.9596, 0.903], ["N", 0.6745, 0.6778, 0.7307], ["O", 0.8273, 0.6695, 0.9629], ["O", 0.0412, 0.1314, 0.8553], ["Ga", 0.6779, 0.0104, 0.6531], ["Y", 0.1363, 0.7326, 0.7245], ["Ga", 0.3329, 0.347, 0.6487], ["O", 0.5113, 0.9937, 0.6315], ["O", 0.1964, 0.9668, 0.7338], ["N", 0.0328, 0.5856, 0.8117], ["Ga", 0.3242, 0.9923, 0.9437]]}, "structure_after_r2scan": {"lattice_angstrom": [[9.228, 5.328, 0.0], [-9.228, 5.328, 0.0], [0.0, 0.0, 45.893]], "sites_fractional": [["Si", 0.9957, 0.5005, 0.596], ["Si", 0.1723, 0.8356, 0.5985], ["Si", 0.0009, 0.0046, 0.5978], ["Si", 0.165, 0.336, 0.5981], ["Si", 0.3324, 0.6662, 0.5959], ["Si", 0.3356, 0.168, 0.5977], ["Si", 0.5013, 0.5022, 0.596], ["Si", 0.6644, 0.8334, 0.5971], ["Si", 0.5013, 0.9987, 0.5967], ["Si", 0.6655, 0.3319, 0.5969], ["Si", 0.8355, 0.6728, 0.5985], ["Si", 0.8326, 0.1666, 0.5979], ["C", 0.1649, 0.6667, 0.5835], ["C", 0.3356, 0.0019, 0.5841], ["C", 0.1684, 0.1701, 0.5844], ["C", 0.3328, 0.4998, 0.5832], ["C", 0.4989, 0.8324, 0.5828], ["C", 0.5005, 0.3342, 0.5834], ["C", 0.6678, 0.669, 0.5837], ["C", 0.8327, 0.0007, 0.5839], ["C", 0.6673, 0.1667, 0.5836], ["C", 0.8311, 0.5022, 0.5837], ["C", 0.0042, 0.8376, 0.5847], ["C", 0.9984, 0.3339, 0.5841], ["Si", 0.1661, 0.6669, 0.5422], ["Si", 0.3335, 0.0003, 0.5426], ["Si", 0.1671, 0.1675, 0.5427], ["Si", 0.333, 0.4995, 0.5421], ["Si", 0.4998, 0.833, 0.542], ["Si", 0.5, 0.3332, 0.5423], ["Si", 0.667, 0.6672, 0.5424], ["Si", 0.8331, 1.0, 0.5426], ["Si", 0.6669, 0.1665, 0.5424], ["Si", 0.8328, 0.5006, 0.5424], ["Si", 0.0009, 0.8341, 0.543], ["Si", 0.9997, 0.3329, 0.5425], ["C", 0.1667, 0.5, 0.5287], ["C", 0.3333, 0.8333, 0.5287], ["C", 0.1667, 1.0, 0.5287], ["C", 0.3333, 0.3333, 0.5287], ["C", 0.5, 0.6667, 0.5287], ["C", 0.5, 0.1667, 0.5287], ["C", 0.6667, 0.5, 0.5287], ["C", 0.8333, 0.8333, 0.5287], ["C", 0.6667, 1.0, 0.5287], ["C", 0.8333, 0.3333, 0.5287], ["C", 0.0, 0.6667, 0.5287], ["C", 0.0, 0.1667, 0.5287], ["Si", 0.1667, 0.5, 0.4874], ["Si", 0.3333, 0.8333, 0.4874], ["Si", 0.1667, 1.0, 0.4874], ["Si", 0.3333, 0.3333, 0.4874], ["Si", 0.5, 0.6667, 0.4874], ["Si", 0.5, 0.1667, 0.4874], ["Si", 0.6667, 0.5, 0.4874], ["Si", 0.8333, 0.8333, 0.4874], ["Si", 0.6667, 1.0, 0.4874], ["Si", 0.8333, 0.3333, 0.4874], ["Si", 0.0, 0.6667, 0.4874], ["Si", 0.0, 0.1667, 0.4874], ["C", 0.1667, 0.6667, 0.4737], ["C", 0.3333, 0.0, 0.4737], ["C", 0.1667, 0.1667, 0.4737], ["C", 0.3333, 0.5, 0.4737], ["C", 0.5, 0.8333, 0.4737], ["C", 0.5, 0.3333, 0.4737], ["C", 0.6667, 0.6667, 0.4737], ["C", 0.8333, 0.0, 0.4737], ["C", 0.6667, 0.1667, 0.4737], ["C", 0.8333, 0.5, 0.4737], ["C", 0.0, 0.8333, 0.4737], ["C", 0.0, 0.3333, 0.4737], ["Si", 0.1667, 0.6667, 0.4325], ["Si", 0.3333, 0.0, 0.4325], ["Si", 0.1667, 0.1667, 0.4325], ["Si", 0.3333, 0.5, 0.4325], ["Si", 0.5, 0.8333, 0.4325], ["Si", 0.5, 0.3333, 0.4325], ["Si", 0.6667, 0.6667, 0.4325], ["Si", 0.8333, 0.0, 0.4325], ["Si", 0.6667, 0.1667, 0.4325], ["Si", 0.8333, 0.5, 0.4325], ["Si", 0.0, 0.8333, 0.4325], ["Si", 0.0, 0.3333, 0.4325], ["C", 1.0, 0.5, 0.4189], ["C", 0.1667, 0.8333, 0.4189], ["C", 0.0, 0.0, 0.4189], ["C", 0.1667, 0.3333, 0.4189], ["C", 0.3333, 0.6667, 0.4189], ["C", 0.3333, 0.1667, 0.4189], ["C", 0.5, 0.5, 0.4189], ["C", 0.6667, 0.8333, 0.4189], ["C", 0.5, 1.0, 0.4189], ["C", 0.6667, 0.3333, 0.4189], ["C", 0.8333, 0.6667, 0.4189], ["C", 0.8333, 0.1667, 0.4189], ["Si", 1.0, 0.5, 0.3777], ["Si", 0.1667, 0.8333, 0.3777], ["Si", 0.0, 0.0, 0.3777], ["Si", 0.1667, 0.3333, 0.3777], ["Si", 0.3333, 0.6667, 0.3777], ["Si", 0.3333, 0.1667, 0.3777], ["Si", 0.5, 0.5, 0.3777], ["Si", 0.6667, 0.8333, 0.3777], ["Si", 0.5, 1.0, 0.3777], ["Si", 0.6667, 0.3333, 0.3777], ["Si", 0.8333, 0.6667, 0.3777], ["Si", 0.8333, 0.1667, 0.3777], ["C", 0.1667, 0.6667, 0.3639], ["C", 0.3333, 0.0, 0.3639], ["C", 0.1667, 0.1667, 0.3639], ["C", 0.3333, 0.5, 0.3639], ["C", 0.5, 0.8333, 0.3639], ["C", 0.5, 0.3333, 0.3639], ["C", 0.6667, 0.6667, 0.3639], ["C", 0.8333, 0.0, 0.3639], ["C", 0.6667, 0.1667, 0.3639], ["C", 0.8333, 0.5, 0.3639], ["C", 0.0, 0.8333, 0.3639], ["C", 0.0, 0.3333, 0.3639], ["H", 0.1667, 0.6667, 0.3406], ["H", 0.3333, 0.0, 0.3406], ["H", 0.1667, 0.1667, 0.3406], ["H", 0.3333, 0.5, 0.3406], ["H", 0.5, 0.8333, 0.3406], ["H", 0.5, 0.3333, 0.3406], ["H", 0.6667, 0.6667, 0.3406], ["H", 0.8333, 0.0, 0.3406], ["H", 0.6667, 0.1667, 0.3406], ["H", 0.8333, 0.5, 0.3406], ["H", 0.0, 0.8333, 0.3406], ["H", 0.0, 0.3333, 0.3406], ["Si", 0.9988, 0.4983, 0.9983], ["Si", 0.1688, 0.831, 0.0019], ["Si", 0.0041, 0.9977, 0.9981], ["Si", 0.1652, 0.3331, 0.9986], ["Si", 0.3331, 0.6679, 0.9997], ["Si", 0.3331, 0.1632, 0.9996], ["Si", 0.4934, 0.4927, 0.9999], ["Si", 0.6675, 0.8326, 0.0008], ["Si", 0.4984, 0.9974, 0.0002], ["Si", 0.6631, 0.333, 0.9995], ["Si", 0.8324, 0.6647, 0.0003], ["Si", 0.8326, 0.1604, 0.9997], ["C", 0.1651, 0.6631, 0.014], ["C", 0.3338, 0.9984, 0.0145], ["C", 0.1669, 0.1663, 0.0129], ["C", 0.3305, 0.4988, 0.0134], ["C", 0.5016, 0.833, 0.0136], ["C", 0.4978, 0.33, 0.0141], ["C", 0.6644, 0.6636, 0.0132], ["C", 0.8353, 0.9966, 0.0134], ["C", 0.6669, 0.1658, 0.0128], ["C", 0.8321, 0.4986, 0.0129], ["C", 0.9998, 0.8309, 0.0133], ["C", 0.9979, 0.3308, 0.0128], ["Si", 0.166, 0.6653, 0.0548], ["Si", 0.3337, 0.0001, 0.0551], ["Si", 0.1666, 0.1668, 0.0542], ["Si", 0.3323, 0.4993, 0.0545], ["Si", 0.5003, 0.8332, 0.0548], ["Si", 0.4993, 0.3325, 0.0548], ["Si", 0.6661, 0.6659, 0.0547], ["Si", 0.8341, 0.9996, 0.0547], ["Si", 0.6668, 0.1667, 0.0544], ["Si", 0.8332, 0.4997, 0.0544], ["Si", 0.9997, 0.8331, 0.0547], ["Si", 0.9998, 0.3331, 0.0543], ["C", 0.1667, 0.5, 0.0685], ["C", 0.3333, 0.8333, 0.0685], ["C", 0.1667, 1.0, 0.0685], ["C", 0.3333, 0.3333, 0.0685], ["C", 0.5, 0.6667, 0.0685], ["C", 0.5, 0.1667, 0.0685], ["C", 0.6667, 0.5, 0.0685], ["C", 0.8333, 0.8333, 0.0685], ["C", 0.6667, 1.0, 0.0685], ["C", 0.8333, 0.3333, 0.0685], ["C", 0.0, 0.6667, 0.0685], ["C", 0.0, 0.1667, 0.0685], ["Si", 0.1667, 0.5, 0.1097], ["Si", 0.3333, 0.8333, 0.1097], ["Si", 0.1667, 1.0, 0.1097], ["Si", 0.3333, 0.3333, 0.1097], ["Si", 0.5, 0.6667, 0.1097], ["Si", 0.5, 0.1667, 0.1097], ["Si", 0.6667, 0.5, 0.1097], ["Si", 0.8333, 0.8333, 0.1097], ["Si", 0.6667, 1.0, 0.1097], ["Si", 0.8333, 0.3333, 0.1097], ["Si", 0.0, 0.6667, 0.1097], ["Si", 0.0, 0.1667, 0.1097], ["C", 0.1667, 0.6667, 0.1235], ["C", 0.3333, 0.0, 0.1235], ["C", 0.1667, 0.1667, 0.1235], ["C", 0.3333, 0.5, 0.1235], ["C", 0.5, 0.8333, 0.1235], ["C", 0.5, 0.3333, 0.1235], ["C", 0.6667, 0.6667, 0.1235], ["C", 0.8333, 0.0, 0.1235], ["C", 0.6667, 0.1667, 0.1235], ["C", 0.8333, 0.5, 0.1235], ["C", 0.0, 0.8333, 0.1235], ["C", 0.0, 0.3333, 0.1235], ["Si", 0.1667, 0.6667, 0.1646], ["Si", 0.3333, 0.0, 0.1646], ["Si", 0.1667, 0.1667, 0.1646], ["Si", 0.3333, 0.5, 0.1646], ["Si", 0.5, 0.8333, 0.1646], ["Si", 0.5, 0.3333, 0.1646], ["Si", 0.6667, 0.6667, 0.1646], ["Si", 0.8333, 0.0, 0.1646], ["Si", 0.6667, 0.1667, 0.1646], ["Si", 0.8333, 0.5, 0.1646], ["Si", 0.0, 0.8333, 0.1646], ["Si", 0.0, 0.3333, 0.1646], ["C", 1.0, 0.5, 0.1782], ["C", 0.1667, 0.8333, 0.1782], ["C", 0.0, 0.0, 0.1782], ["C", 0.1667, 0.3333, 0.1782], ["C", 0.3333, 0.6667, 0.1782], ["C", 0.3333, 0.1667, 0.1782], ["C", 0.5, 0.5, 0.1782], ["C", 0.6667, 0.8333, 0.1782], ["C", 0.5, 1.0, 0.1782], ["C", 0.6667, 0.3333, 0.1782], ["C", 0.8333, 0.6667, 0.1782], ["C", 0.8333, 0.1667, 0.1782], ["Si", 1.0, 0.5, 0.2195], ["Si", 0.1667, 0.8333, 0.2195], ["Si", 0.0, 0.0, 0.2195], ["Si", 0.1667, 0.3333, 0.2195], ["Si", 0.3333, 0.6667, 0.2195], ["Si", 0.3333, 0.1667, 0.2195], ["Si", 0.5, 0.5, 0.2195], ["Si", 0.6667, 0.8333, 0.2195], ["Si", 0.5, 1.0, 0.2195], ["Si", 0.6667, 0.3333, 0.2195], ["Si", 0.8333, 0.6667, 0.2195], ["Si", 0.8333, 0.1667, 0.2195], ["C", 0.1667, 0.6667, 0.2332], ["C", 0.3333, 0.0, 0.2332], ["C", 0.1667, 0.1667, 0.2332], ["C", 0.3333, 0.5, 0.2332], ["C", 0.5, 0.8333, 0.2332], ["C", 0.5, 0.3333, 0.2332], ["C", 0.6667, 0.6667, 0.2332], ["C", 0.8333, 0.0, 0.2332], ["C", 0.6667, 0.1667, 0.2332], ["C", 0.8333, 0.5, 0.2332], ["C", 0.0, 0.8333, 0.2332], ["C", 0.0, 0.3333, 0.2332], ["H", 0.1667, 0.6667, 0.2565], ["H", 0.3333, 0.0, 0.2565], ["H", 0.1667, 0.1667, 0.2565], ["H", 0.3333, 0.5, 0.2565], ["H", 0.5, 0.8333, 0.2565], ["H", 0.5, 0.3333, 0.2565], ["H", 0.6667, 0.6667, 0.2565], ["H", 0.8333, 0.0, 0.2565], ["H", 0.6667, 0.1667, 0.2565], ["H", 0.8333, 0.5, 0.2565], ["H", 0.0, 0.8333, 0.2565], ["H", 0.0, 0.3333, 0.2565], ["O", 0.3204, 0.6591, 0.6315], ["O", 0.2626, 0.5393, 0.89], ["O", 0.6557, 0.832, 0.633], ["N", 0.1717, 0.6091, 0.6857], ["O", 0.7889, 0.9512, 0.7538], ["Ga", 0.1521, 0.5102, 0.6517], ["O", 0.6081, 0.0349, 0.7697], ["Y", 0.2512, 0.1912, 0.722], ["O", 0.6522, 0.3315, 0.9636], ["O", 0.868, 0.2753, 0.9062], ["N", 0.7126, 0.4719, 0.6841], ["O", 0.2834, 0.3851, 0.816], ["O", 0.7815, 0.9648, 0.6831], ["Y", 0.1393, 0.6047, 0.862], ["O", 0.3444, 0.1804, 0.6339], ["O", 0.0325, 0.3575, 0.8531], ["Y", 0.8801, 0.6479, 0.8221], ["Y", 0.3681, 0.816, 0.6677], ["Y", 0.4775, 0.323, 0.9279], ["O", 0.831, 0.16, 0.6343], ["O", 0.4873, 0.7059, 0.6866], ["N", 0.5453, 0.7128, 0.7987], ["N", 0.0098, 0.9957, 0.96], ["Y", 0.579, 0.4245, 0.7557], ["O", 0.8788, 0.7883, 0.7846], ["Y", 0.9786, 0.9796, 0.8153], ["O", 0.3395, 0.7788, 0.8466], ["Y", 0.6715, 0.1823, 0.9371], ["Ga", 0.8277, 0.4065, 0.8839], ["O", 0.38, 0.8317, 0.7214], ["Ga", 0.6916, 0.7493, 0.7716], ["O", 0.2014, 0.8781, 0.9092], ["O", 0.671, 0.3321, 0.6328], ["N", 0.1665, 0.5506, 0.7544], ["O", 0.5933, 0.4479, 0.8028], ["N", 0.4908, 0.4901, 0.9627], ["Y", 0.3032, 0.5288, 0.7155], ["Ga", 0.8215, 0.5039, 0.6503], ["O", 0.0043, 0.0151, 0.6334], ["O", 0.3944, 0.3377, 0.6848], ["O", 0.7925, 0.0332, 0.8176], ["Y", 0.6402, 0.6546, 0.666], ["N", 0.087, 0.8691, 0.8391], ["Ga", 0.655, 0.6536, 0.9497], ["Y", 0.5596, 0.3207, 0.8469], ["N", 0.2435, 0.2201, 0.9049], ["N", 0.9293, 0.2894, 0.7841], ["O", 0.4674, 0.1005, 0.9154], ["Y", 0.6191, 0.8901, 0.7183], ["Y", 0.5337, 0.9113, 0.8159], ["O", 0.581, 0.6326, 0.9132], ["O", 0.5775, 0.0397, 0.6852], ["Y", 0.9965, 0.1599, 0.6711], ["Y", 0.8529, 0.1191, 0.8686], ["Y", 0.0336, 0.8649, 0.6604], ["O", 0.4786, 0.2198, 0.7283], ["O", 0.4925, 0.9989, 0.9644], ["Y", 0.3358, 0.5371, 0.9345], ["Y", 0.5448, 0.2445, 0.6781], ["O", 0.1898, 0.8406, 0.6345], ["O", 0.1316, 0.3095, 0.7058], ["Ga", 0.4777, 0.5299, 0.815], ["N", 0.3195, 0.8677, 0.7898], ["N", 0.8345, 0.149, 0.9615], ["N", 0.1643, 0.3448, 0.6369], ["N", 0.4393, 0.0842, 0.8403], ["O", 0.3571, 0.3985, 0.7483], ["O", 0.9639, 0.7489, 0.7025], ["O", 0.6173, 0.9438, 0.8684], ["O", 0.9715, 0.5926, 0.8921], ["Ga", 0.9565, 0.4498, 0.7626], ["O", 0.8141, 0.7828, 0.848], ["Ga", 0.9302, 0.3742, 0.8211], ["Y", 0.9661, 0.9042, 0.7389], ["O", 0.1777, 0.8322, 0.9663], ["Ga", 0.7964, 0.0966, 0.779], ["Ga", 0.1715, 0.1682, 0.9447], ["O", 0.4963, 0.4996, 0.6323], ["Y", 0.6274, 0.7343, 0.8718], ["N", 0.8372, 0.5109, 0.7495], ["Ga", 0.7987, 0.5877, 0.7166], ["Ga", 0.2092, 0.6713, 0.7885], ["Y", 0.0127, 0.6813, 0.9364], ["Ga", 0.9886, 0.3305, 0.9469], ["O", 0.4932, 0.4999, 0.8554], ["N", 0.1616, 0.3338, 0.9597], ["N", 0.7884, 0.3855, 0.8433], ["Y", 0.2338, 0.3478, 0.8654], ["O", 0.0756, 0.0355, 0.693], ["Y", 0.4109, 0.0063, 0.7506], ["N", 0.8376, 0.6774, 0.6361], ["O", 0.985, 0.4948, 0.6327], ["O", 0.0921, 0.108, 0.7673], ["Y", 0.0756, 0.9747, 0.8849], ["Ga", 0.8485, 0.9914, 0.9442], ["Y", 0.1671, 0.3364, 0.7768], ["O", 0.6822, 0.8327, 0.9636], ["O", 0.6473, 0.3623, 0.8965], ["Ga", 0.2673, 0.9305, 0.8239], ["O", 0.3382, 0.6804, 0.9646], ["N", 0.3279, 0.1534, 0.9621], ["Y", 0.4183, 0.9546, 0.8793], ["N", 0.9939, 0.496, 0.9606], ["O", 0.8607, 0.9693, 0.9037], ["N", 0.6769, 0.666, 0.7327], ["O", 0.8276, 0.6673, 0.9632], ["O", 0.0484, 0.1153, 0.8544], ["Ga", 0.6768, 0.0042, 0.6534], ["Y", 0.1332, 0.7098, 0.7241], ["Ga", 0.3305, 0.3374, 0.6486], ["O", 0.5091, 0.9892, 0.6323], ["O", 0.1915, 0.9445, 0.7353], ["N", 0.0488, 0.5763, 0.8122], ["Ga", 0.3226, 0.9877, 0.9443]]}, "definitions": "The barrier for holes is the channel's valence edge less the insulator's, and that for electrons is the insulator's conduction edge less the channel's. By our own rule, the glass's valence edge passes over one filled level for every 20 anions, which in oxides usually puts it 0.2 to 0.7 eV under the highest, and with nitrogen can put it further. Its conduction edge passes over up to as many empty levels that are spread over fewer than ten atoms.", "run_times": ["r²SCAN and HSE06 on the channel's crystal (8 atoms): 8 s on 16 vCPUs (Intel Xeon).", "melt, quench and vibrations of the glass with PET-MAD, 6 runs (115 atoms): 1,914 to 2,595 s each on 4 vCPUs (AMD EPYC).", "r²SCAN relaxation of the glass in the DFT code, 6 runs (115 atoms): 233 to 635 s each on 16 vCPUs (Intel Xeon).", "levels of the glass in the DFT code, once with HSE06 and twice with dielectric-dependent PBE0, 6 runs (115 atoms): 401 to 928 s each on 16 vCPUs (Intel Xeon).", "melt and quench of the insulator on the channel with PET-MAD, 10 runs (282 atoms): 1,161 to 1,772 s each on 16 vCPUs (AMD EPYC).", "r²SCAN relaxation of the stack in the DFT code, 10 runs (378 atoms): 266 to 667 s each on 16 vCPUs (Intel Xeon)."]}